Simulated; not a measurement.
{"formula": "CrFe2Ir9", "space_group": "P4/mmm", "property": "magnetocrystalline anisotropy and orbital moments", "method": {"name": "r²SCAN with spin–orbit coupling, in the projected form, by second variation, summed by tetrahedra", "program": "dft", "known_error": "On 20 ferromagnetic metals in our tests, given their measured structures and orders, it had the measured easy direction for 16 and the anisotropy constant within a factor of two for 10, but another order can reverse its sign. r²SCAN has no unique form for spins that can tilt. On 60 random magnets with small cells, in the DFT code but with smearing, older PAW data and coarser k-meshes, the spin–orbit part in its multicollinear form, which we trust less, differed from the projected form's by a median of 21%, and had the other sign for 6. In the projected form, second variation came within 10% of self-consistent runs for 56 of the 58 of those that had both."}, "notes": ["In the calculated order, spins are opposed in all of the Fe–Fe pairs at 3.71 Å and in none of the Cr–Cr pairs at 3.81 Å. The real crystal's pattern can be another.", "With so heavy an element, second variation can be a third off a self-consistent result.", "The anisotropy is for 0 K, and includes the dipolar energy. We haven't tested the orbital moments against measurements.", "An element's sites are numbered as they come in the structure.", "The remaining notes are on the crystal's structure and ground state.", "r²SCAN puts the magnetic metals Cr, Fe and Co too low in energy beside many of their compounds, so one that has been made can seem unstable, most of all where that element is among its competing phases.", "r²SCAN can give a metal moments that are too large, or that the real one lacks, and can choose the wrong order."], "structure": {"cell": {"a": 3.81, "c": 11.398}, "sites": [["Cr", "1a", 0, 0, 0], ["Fe", "2g", 0, 0, 0.3372], ["Ir", "1c", 0.5, 0.5, 0], ["Ir", "2e", 0, 0.5, 0.5], ["Ir", "2h", 0.5, 0.5, 0.3323], ["Ir", "4i", 0, 0.5, 0.1649]], "relaxed_in": "r²SCAN", "starting_structure": "a calculated one from the Alexandria database"}, "values": {"anisotropy_constant_MJ_per_m3": -9.61, "anisotropy_energy_meV_per_magnetic_atom": -3.3, "easy_plane_at_right_angles_to": "c", "direction_is_clear_of_the_k_point_error": true, "orbital_moments_μB": {"spins along c": {"Cr": 0.063, "Fe": 0.105, "Ir1": 0.063, "Ir3": -0.011, "Ir4": 0.05}, "spins along [110]": {"Cr": 0.034, "Fe": 0.096, "Ir1": 0.062, "Ir3": -0.009, "Ir4": 0.05}}}, "ground_state": {"method": "r²SCAN", "program": "dft", "energy_above_hull_meV_per_atom": 24, "magnetic_order": "antiferromagnetic"}, "notes_on_the_results": {"notes": ["Spin–orbit coupling is added to the collinear state by second variation. In r²SCAN the spin moments within atomic spheres are Cr ±2.18, Fe ±3.23, Ir1 ±0.22, Ir3 ±0.19, Ir4 ±0.28 μB. The magnetic atoms are taken to be those of Cr and Fe.", "The spins lie in the plane at right angles to c. Along c they cost 3.31 meV per magnetic atom more, so K = −9.61 MJ/m³, to within about 0.59 from the k-points and how they are summed.", "In meV per magnetic atom, the energy along [110] less that along c is made of −3.40 from spin–orbit coupling in second variation with smearing, +0.15 from removing the smearing and −0.06 from the dipolar fields between the atoms (without a sample's shape). Half the change in each element's spin–orbit energy is Cr −0.03, Fe +0.19, Ir −2.98. That splits what two elements cause together equally between them, and would add up to the first part if second order were exact.", "Orbital moments are means over a site's atoms, projected on orthogonalised (Löwdin) atomic orbitals, in second variation, and positive where parallel to the atom's spin.", "The dipolar part is summed over the spin density of the run without spin–orbit coupling. It leaves out each atom's field on itself, taking an atom to be all the points that lie nearest to it.", "In its projected form, r²SCAN sees the spin density only along the direction that is being tested, so a tilt of the spins away from that direction has no exchange field.", "The finest k-mesh has 1,296 points. The directions' energies are summed on it by tetrahedra, which have no smearing but converge more slowly with the k-mesh. The density, the spin and orbital moments and the elements' shares have a Gaussian smearing of 0.1 eV. The PAW data and the cutoff, of 627 eV, are the defaults of the DFT code."]}, "run_times": {"this_property": ["r²SCAN single point (24 atoms, 162 k-points, spin-polarised): 39 s on 16 vCPUs (Intel Xeon).", "NumPy and SciPy, dipolar sum over the spin density: 11 s on 16 vCPUs (Intel Xeon).", "r²SCAN single point with force-theorem magnetic anisotropy, continued from the converged state, 2 runs (24 atoms, 162 k-points, spin-polarised): 2.0 min and 5.9 min (1,296-point k-mesh for the non-self-consistent bands) on 16 vCPUs (Intel Xeon).", "Together these used 2.3 vCPU-hours."]}}